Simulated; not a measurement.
{"formula": "K2Na(NH2)3", "space_group": "P4_2/m", "property": "relaxed structure and formation energy", "method": {"name": "r²SCAN", "program": "dft", "known_error": "On compounds other than oxides and halides in our tests, it missed measured formation enthalpies by 0.06 eV per atom and volumes by 1.6% on average. Its competing phases and elements may have used any of our builds. Put on one zero, their energies agreed within 0.13 meV per atom in nine of ten, but about one magnetic run in fifty ended in another state."}, "notes": ["The hull is built from a list of measured and predicted phases of these elements, in the same method. Most of those were relaxed by a learned potential and then loosely by DFT, which in a few left the potential's cell as it was.", "The formation energy leaves out zero-point energy, which matters with so much hydrogen, and in our tests those of compounds rich in N–H bonds lay 0.06 to 0.19 eV per atom below their measured enthalpies.", "A label such as K1 counts that element's sites, in the structure's order.", "The formation energy is relative to bcc K, bcc Na, N₂ molecules and H₂ molecules.", "Our list of phases has no other structure of this formula, so none was compared.", "The gap in r²SCAN is typically 20 to 30% too narrow, by our tests."], "structure": {"cell": {"a": 6.995, "c": 12.298}, "sites": [["K", "2a", 0, 0, 0], ["K", "2f", 0.5, 0.5, 0.25], ["K", "4i", 0, 0.5, 0.152], ["Na", "4j", 0.3647, 0.3287, 0], ["N", "4j", 0.2749, 0.6599, 0], ["N", "8k", 0.1894, 0.7324, 0.3356], ["H", "8k", 0.0611, 0.668, 0.3521], ["H", "8k", 0.1512, 0.8344, 0.2802], ["H", "8k", 0.2501, 0.2927, 0.4351]], "relaxed_in": "r²SCAN", "before_relaxation": {"source": "a measured one from the Crystallography Open Database", "space_group": "P4_2/m", "cell": {"a": 7.004, "c": 12.362}, "sites": [["K", "2a", 0, 0, 0], ["K", "2f", 0.5, 0.5, 0.25], ["K", "4i", 0, 0.5, 0.1521], ["Na", "4j", 0.3644, 0.3295, 0], ["N", "4j", 0.2735, 0.6589, 0], ["N", "8k", 0.1928, 0.7327, 0.3365], ["H", "8k", 0.09, 0.68, 0.348], ["H", "8k", 0.149, 0.83, 0.289], ["H", "8k", 0.261, 0.289, 0.4461]]}}, "values": {"formation_energy_eV_per_atom": -0.429, "energy_above_hull_meV_per_atom": 0, "cohesive_energy_eV_per_atom": 3.03, "band_gap_eV": 2.61, "gap_is_direct": false, "least_direct_gap_eV": 2.69, "density_g_per_cm3": 1.65, "volume_Å3_per_atom": 12.54, "magnetic_order": "none", "dimensions_of_bonding": 3, "is_polar": false, "nearest_neighbours_Å": {"N–H": 1.02, "Na–N": 2.34, "K–N": 2.87}, "neighbours": {"K1": "6 N at 3.06 Å [KN₆ octahedron, angles 83 to 97°]", "K2": "8 N (4 at 2.91 and 4 at 3.63 Å) [distorted KN₈ triangular dodecahedron]", "K3": "6 N (2 at 2.87, 2 at 2.91 and 2 at 3.08 Å) [KN₆ octahedron, angles 81 to 100°]", "Na": "4 N (2 at 2.34, 1 at 2.40 and 1 at 2.52 Å) [NaN₄ tetrahedron, angles 103 to 119°]", "N1": "2 H at 1.02 Å (102° apart), 2 Na at 2.40 and 2.52 Å (Na–N–Na 77°) and 5 K (2 at 2.91, 1 at 3.06 and 2 at 3.63 Å)", "N2": "2 H at 1.02 Å (102° apart), 1 Na at 2.34 Å and 4 K at 2.87 to 3.08 Å", "H1 and H3": "1 N at 1.02 Å", "H2": "1 N at 1.02 Å, facing 1 N at 2.98 Å (N–H···N 146°, beyond van der Waals contact)"}, "shortest_distances_of_other_pairs_Å": {"Na–Na": 3.05, "K–Na": 3.38, "K–K": 3.7}, "lowest_mixture_of_other_formulas": [{"formula": "KNH2", "space_group": "P2_1/m", "share_of_atoms": 0.667, "formation_energy_eV_per_atom": -0.421, "structure_is_from": "the Materials Project"}, {"formula": "NaNH2", "space_group": "Fddd", "share_of_atoms": 0.333, "formation_energy_eV_per_atom": -0.415, "structure_is_from": "the Materials Project"}], "energy_above_that_mixture_meV_per_atom": -10}, "measured": ["Measured at an unlisted temperature: a = 7.004 Å and c = 12.362 Å (Kraus and Korber, Journal of Solid State Chemistry 178, 1241, 2005; COD 1537061). The relaxed volume is 0.8% smaller. In the measured cell, the relaxed fractional coordinates put every atom but H within 0.03 Å of its measured place, and every H within 0.23 Å. A measured place of H is often rough, above all where it was found with X-rays, which hardly see H and put it too near the atom that it is bonded to.", "Measured: volume 12.64 Å³/atom (diffraction)."], "notes_on_the_results": {"notes": ["DFT reaches this structure both by itself and after a learned potential has taken the relaxation's first steps. No distortion of lower symmetry was looked for, except any that an order of spins or orbitals brings, so the crystal may be unstable against one.", "Through its 4 N, Na shares an edge with 1 Na. That count leaves out K.", "The relaxed crystal is itself among the listed phases, one from the Materials Project, and the Materials Project or the COD lists a sample in its space group.", "No moments survive from a start with parallel spins.", "The band gap is indirect, from M to Γ. The least direct gap lies at Γ."]}, "run_times": {"relaxation_and_ground_state": ["The learned potential PET-MAD, first guess at the structure, which DFT may not use (48 atoms): 18 s on 4 vCPUs (AMD EPYC).", "r²SCAN single point, 3 runs (48 atoms): from 10 s to 13 s (both of those: 16 k-points, spin-polarised) on 16 vCPUs (AMD EPYC), summing to 34 s.", "r²SCAN relaxation, 2 runs (48 atoms): 16 s (18 k-points, 6 steps) and 28 s (16 k-points, 5 steps) on 16 vCPUs.", "r²SCAN single point with band energies, 2 runs (48 atoms, 16 k-points): 10 s (bands at 19 k-points) and 13 s (bands at 40 k-points) on 16 vCPUs (AMD EPYC).", "Together these used 28 vCPU-minutes."]}}